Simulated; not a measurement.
{"formula": "C16H9ClF3N3O2", "space_group": "Pc", "property": "electric field gradients and quadrupole couplings", "method": {"name": "r²SCAN+rVV10", "program": "dft", "known_error": "In our tests on 74 crystals, 83 quadrupole couplings of various elements lay typically 10% from the measured ones, and within 25% four times in five, though small ones can be far off."}, "notes": ["The gradients are for atoms at rest. Vzz is the tensor's principal value of largest size. A coupling is the size of eQVzz/h, for the isotope's tabulated quadrupole moment Q (Stone, IAEA, INDC(NDS)-0833, 2021). A site's number counts its element's sites in the structure's order.", "Our tests had no ²H, and no ¹⁴N in a molecule. Where water or a CH₃, NH₃ or NH₄ group turns, a measured coupling is an average, and can be far smaller.", "The remaining notes are on the crystal's structure and ground state.", "In a crystal of molecules, the gap in r²SCAN+rVV10 was typically 35 to 45% narrower than by G₀W₀ in our tests."], "caution": "Some of these results are doubtful; see the notes after them.", "values": {"sites": {"C1": {"Vzz_1e21_V_per_m2": -3.64, "asymmetry": 0.56}, "C2": {"Vzz_1e21_V_per_m2": 2.63, "asymmetry": 0.26}, "C3": {"Vzz_1e21_V_per_m2": 2.6, "asymmetry": 0.21}, "C4": {"Vzz_1e21_V_per_m2": 2.88, "asymmetry": 0.1}, "C5": {"Vzz_1e21_V_per_m2": 2.92, "asymmetry": 0.08}, "C6": {"Vzz_1e21_V_per_m2": -1.86, "asymmetry": 0.92}, "C7": {"Vzz_1e21_V_per_m2": 2.01, "asymmetry": 0.71}, "C8": {"Vzz_1e21_V_per_m2": -1.29, "asymmetry": 0.45}, "C9": {"Vzz_1e21_V_per_m2": 3.47, "asymmetry": 0.66}, "C10": {"Vzz_1e21_V_per_m2": 3.04, "asymmetry": 0.11}, "C11": {"Vzz_1e21_V_per_m2": 2.28, "asymmetry": 0.65}, "C12": {"Vzz_1e21_V_per_m2": 3.36, "asymmetry": 0.23}, "C13": {"Vzz_1e21_V_per_m2": 3.28, "asymmetry": 0.13}, "C14": {"Vzz_1e21_V_per_m2": -2.05, "asymmetry": 0.88}, "C15": {"Vzz_1e21_V_per_m2": 3.03, "asymmetry": 0.14}, "C16": {"Vzz_1e21_V_per_m2": -4.17, "asymmetry": 0.03}, "H1": {"Vzz_1e21_V_per_m2": 2.88, "asymmetry": 0.06, "isotope": "2H", "quadrupole_coupling_size_MHz": 0.199, "highest_NQR_line_MHz": 0.152}, "H2": {"Vzz_1e21_V_per_m2": 2.87, "asymmetry": 0.07, "isotope": "2H", "quadrupole_coupling_size_MHz": 0.198, "highest_NQR_line_MHz": 0.152}, "H3": {"Vzz_1e21_V_per_m2": 2.86, "asymmetry": 0.06, "isotope": "2H", "quadrupole_coupling_size_MHz": 0.198, "highest_NQR_line_MHz": 0.151}, "H4": {"Vzz_1e21_V_per_m2": 3.02, "asymmetry": 0.2, "isotope": "2H", "quadrupole_coupling_size_MHz": 0.208, "highest_NQR_line_MHz": 0.167}, "H5": {"Vzz_1e21_V_per_m2": 2.83, "asymmetry": 0.06, "isotope": "2H", "quadrupole_coupling_size_MHz": 0.196, "highest_NQR_line_MHz": 0.15}, "H6": {"Vzz_1e21_V_per_m2": 2.84, "asymmetry": 0.05, "isotope": "2H", "quadrupole_coupling_size_MHz": 0.196, "highest_NQR_line_MHz": 0.15}, "H7": {"Vzz_1e21_V_per_m2": 2.86, "asymmetry": 0.05, "isotope": "2H", "quadrupole_coupling_size_MHz": 0.198, "highest_NQR_line_MHz": 0.151}, "H8": {"Vzz_1e21_V_per_m2": 2.84, "asymmetry": 0.06, "isotope": "2H", "quadrupole_coupling_size_MHz": 0.197, "highest_NQR_line_MHz": 0.15}, "H9": {"Vzz_1e21_V_per_m2": 2.88, "asymmetry": 0.07, "isotope": "2H", "quadrupole_coupling_size_MHz": 0.199, "highest_NQR_line_MHz": 0.153}, "O1": {"Vzz_1e21_V_per_m2": 19.7, "asymmetry": 0.5, "isotope": "17O", "quadrupole_coupling_size_MHz": 12.2, "highest_NQR_line_MHz": 3.5}, "O2": {"Vzz_1e21_V_per_m2": -15.0, "asymmetry": 0.24, "isotope": "17O", "quadrupole_coupling_size_MHz": 9.31, "highest_NQR_line_MHz": 2.76}, "N1": {"Vzz_1e21_V_per_m2": -10.6, "asymmetry": 0.9, "isotope": "14N", "quadrupole_coupling_size_MHz": 5.22, "highest_NQR_line_MHz": 5.09}, "N2": {"Vzz_1e21_V_per_m2": -10.3, "asymmetry": 0.9, "isotope": "14N", "quadrupole_coupling_size_MHz": 5.08, "highest_NQR_line_MHz": 4.96}, "N3": {"Vzz_1e21_V_per_m2": -8.1, "asymmetry": 0.46, "isotope": "14N", "quadrupole_coupling_size_MHz": 4.0, "highest_NQR_line_MHz": 3.46}, "Cl": {"Vzz_1e21_V_per_m2": 34.8, "asymmetry": 0.14, "Vzz_axis": "towards a neighbouring C", "isotope": "35Cl", "quadrupole_coupling_size_MHz": 68.7, "highest_NQR_line_MHz": 34.4}, "F1": {"Vzz_1e21_V_per_m2": 27.2, "asymmetry": 0.06}, "F2": {"Vzz_1e21_V_per_m2": 27.2, "asymmetry": 0.05}, "F3": {"Vzz_1e21_V_per_m2": 27.2, "asymmetry": 0.06}}}, "structure": {"cell": {"a": 10.622, "b": 5.037, "c": 13.647, "beta": 92.39}, "sites": [["C", "2a", 0, 0.0077, 0], ["C", "2a", 0.0162, 0.0643, 0.0994], ["C", "2a", 0.0653, 0.197, 0.4568], ["C", "2a", 0.0976, 0.0912, 0.6567], ["C", "2a", 0.1476, 0.3496, 0.5146], ["C", "2a", 0.1636, 0.2996, 0.6151], ["C", "2a", 0.2401, 0.4763, 0.6777], ["C", "2a", 0.3451, 0.3586, 0.1559], ["C", "2a", 0.4586, 0.4443, 0.5262], ["C", "2a", 0.5028, 0.2948, 0.8737], ["C", "2a", 0.5298, 0.4933, 0.4368], ["C", "2a", 0.5718, 0.2611, 0.7904], ["C", "2a", 0.6256, 0.3143, 0.4163], ["C", "2a", 0.6689, 0.4362, 0.7721], ["C", "2a", 0.696, 0.3505, 0.3344], ["C", "2a", 0.7464, 0.4011, 0.6841], ["H", "2a", 0.0509, 0.2412, 0.3795], ["H", "2a", 0.1094, 0.0536, 0.7348], ["H", "2a", 0.1961, 0.5132, 0.4811], ["H", "2a", 0.4392, 0.1493, 0.0527], ["H", "2a", 0.4269, 0.1574, 0.8875], ["H", "2a", 0.5491, 0.0992, 0.7409], ["H", "2a", 0.6459, 0.1508, 0.4659], ["H", "2a", 0.7721, 0.215, 0.3196], ["H", "2a", 0.9647, 0.2258, 0.1311], ["O", "2a", 0.2942, 0.2831, 0.3023], ["O", "2a", 0.4444, 0.2209, 0.5601], ["N", "2a", 0.2114, 0.4748, 0.2684], ["N", "2a", 0.3765, 0.2145, 0.2325], ["N", "2a", 0.4096, 0.3361, 0.0699], ["Cl", "2a", 0.8951, 0.1969, 0.9286], ["F", "2a", 0.7156, 0.4196, 0.1132], ["F", "2a", 0.7337, 0.1591, 0.6436], ["F", "2a", 0.8703, 0.4367, 0.7064]], "relaxed_in": "r²SCAN+rVV10", "starting_structure": "a measured one from the Crystallography Open Database"}, "ground_state": {"method": "r²SCAN+rVV10", "program": "dft", "energy_above_hull_meV_per_atom": 353, "magnetic_order": "none"}, "notes_on_the_results": {"notes": ["Among the atoms of Cl, Vzz lies along 2 different directions.", "By Löwdin's projections, Cl's p orbital along the axis of Vzz holds 1.27 electrons, and the two across it 1.93 each on average. These counts move charge from anions to cations, so they compare only between sites with like neighbours, and to about 0.03 electron. In our tests such counts followed large changes of a gradient, but not always those of about 10%.", "Where the asymmetry is near 1, Vzz's sign and axis say little.", "The remaining notes are on the crystal's structure and ground state.", "The crystal's relaxation moved far from the starting structure.", "Its volume ends 7% smaller than in the measured structure from which it began. The calculation leaves out thermal and zero-point expansion."]}, "run_times": {"this_property": ["r²SCAN+rVV10 single point with electric field gradients (68 atoms, 60 k-points): 63 s on 16 vCPUs (Intel Xeon).", "r²SCAN+rVV10 single point (68 atoms, 60 k-points): 93 s on 16 vCPUs (Intel Xeon).", "Together these used 42 vCPU-minutes."]}}